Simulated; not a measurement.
{"formula": "HfTa4Nb", "space_group": "P-3m1", "property": "plasma frequency and Fermi velocity", "method": {"name": "r²SCAN", "program": "The DFT code and BoltzTraP2 26.3.1", "known_error": "In our tests on 28 metals, its plasma frequencies missed the measured ones by 13% in the median and were mostly too high, most of all in the magnets Fe and FeSn, at 1.7 and 2.6 times the measured."}, "notes": ["BoltzTraP2 interpolated the bands from 1588 irreducible k-points. The sums over the Fermi surface are at 300 K, without spin–orbit coupling. The plasma frequency is Drude's, unscreened. All electrons are taken to have one mean free path λ, which isn't calculated. Correlations that make electrons heavier are left out."], "structure": {"cell": {"a": 4.72, "c": 5.783}, "sites": [["Hf", "1a", 0, 0, 0], ["Ta", "2d", "1/3", "2/3", 0.1703], ["Ta", "2d", "1/3", "2/3", 0.6694], ["Nb", "1b", 0, 0, 0.5]], "relaxed_in": "r²SCAN", "starting_structure": "a calculated one from the Alexandria database"}, "values": {"plasma_frequency_eV": 6.12, "rms_fermi_velocity_1e5_m_per_s": 4.44, "resistivity_times_mean_free_path_1e-16_ohm_m2": 6.51, "lowest_plasma_frequency_eV": 5.94, "highest_plasma_frequency_eV": 6.47, "resistivity_times_mean_free_path_along_best_axis_1e-16_ohm_m2": 6.2, "resistivity_times_mean_free_path_along_worst_axis_1e-16_ohm_m2": 6.68}, "ground_state": {"method": "r²SCAN", "program": "dft", "energy_above_hull_meV_per_atom": 83, "magnetic_order": "none"}, "notes_on_the_results": {"notes": ["The plasma frequency is 5.94 eV in the ab plane and 6.47 along c, with a root mean square of 6.12. On their own k-mesh, these sums have 1.35 states per eV and atom at the Fermi level.", "The resistivity times λ is 6.68 × 10⁻¹⁶ Ω m² in the ab plane and 6.20 along c, with a harmonic mean of 6.51."]}, "run_times": {"this_property": ["r²SCAN single point with band energies, 2 runs (6 atoms, 525 k-points): 13 s (bands at 94 k-points) and 20 s (bands at 231 k-points) on 4 vCPUs (AMD EPYC).", "r²SCAN single point with band energies, 5 runs (6 atoms, 525 k-points): from 10 s (bands at 606 k-points) to 19 s (bands at 1,588 k-points) on 16 vCPUs (AMD EPYC), summing to 61 s.", "BoltzTraP2, band interpolation and Boltzmann transport, 4 runs (6 atoms, 8 bands): from 6 s (94 irreducible k-points) to 30 s (1,588 irreducible k-points) on 4 vCPUs (Intel Xeon), summing to 56 s.", "Together these used 22 vCPU-minutes."]}}